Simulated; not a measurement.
{"formula": "MgCdPu2O8", "space_group": "Cmmm", "property": "electric field gradients and quadrupole couplings", "method": {"name": "r²SCAN+U (U = 1 eV on Pu)", "program": "dft", "known_error": "In our tests on 74 crystals, none a known magnet or with a U, 83 quadrupole couplings lay typically 10% from the measured ones, but small ones can be far off, and in four salts with nearly degenerate d orbitals Fe's Mössbauer splittings were mostly 1.6 to 3 times too large."}, "notes": ["The gradients are for atoms at rest. Vzz is the tensor's principal value of largest size. A coupling is the size of eQVzz/h, for the isotope's tabulated quadrupole moment Q (Stone, IAEA, INDC(NDS)-0833, 2021). A site's number counts its element's sites in the structure's order.", "Spin–orbit coupling is left out, which can move the gradients at and beside Pu. In our tests it moved some heavy elements' by next to nothing, and Bi's in Bi₂Se₃ by over half.", "The gradients are those of the magnetic state, whose order, uneven filling of the orbitals or slight distortion can give a site a gradient or an asymmetry that the structure's symmetry forbids. Where it makes a site's atoms differ, the largest is given. An NQR line leaves out the hyperfine field of that order, which would split it.", "The remaining notes are on the crystal's structure and ground state.", "r²SCAN+U can choose the wrong magnetic order, or give one to a crystal that really has none."], "caution": "The crystal's structure or ground state is in some doubt; see the notes after the results.", "values": {"sites": {"Mg": {"Vzz_1e21_V_per_m2": -1.43, "asymmetry": 0.29, "Vzz_axis": "along b (towards a neighbouring O)", "isotope": "25Mg", "quadrupole_coupling_size_MHz": 6.9, "highest_NQR_line_MHz": 2.04}, "Cd": {"Vzz_1e21_V_per_m2": -13.0, "asymmetry": 0.51}, "Pu": {"Vzz_1e21_V_per_m2": null}, "O1": {"Vzz_1e21_V_per_m2": -4.94, "asymmetry": 0.07, "isotope": "17O", "quadrupole_coupling_size_MHz": 3.06, "highest_NQR_line_MHz": 0.917}, "O2": {"Vzz_1e21_V_per_m2": -5.47, "asymmetry": 0.3, "isotope": "17O", "quadrupole_coupling_size_MHz": 3.39, "highest_NQR_line_MHz": 0.998}, "O3": {"Vzz_1e21_V_per_m2": 5.31, "asymmetry": 0.26, "isotope": "17O", "quadrupole_coupling_size_MHz": 3.29, "highest_NQR_line_MHz": 0.974}}}, "structure": {"cell": {"a": 6.613, "b": 6.822, "c": 6.969}, "sites": [["Mg", "2a", 0, 0, 0], ["Cd", "2d", 0, 0, 0.5], ["Pu", "4l", 0, 0.5, 0.2446], ["O", "4i", 0, 0.3048, 0], ["O", "4j", 0, 0.3157, 0.5], ["O", "8o", 0.2129, 0, 0.2345]], "relaxed_in": "r²SCAN+U (U = 1 eV on Pu)", "starting_structure": "a calculated one from the Alexandria database"}, "ground_state": {"method": "r²SCAN+U", "program": "dft", "energy_above_hull_meV_per_atom": 80, "magnetic_order": "antiferromagnetic"}, "notes_on_the_results": {"notes": ["In 10²¹ V/m², Vzz comes out as −87.9 (asymmetry 0.32) at Pu. That isn't given as a value, since the f shell may be partly filled, and this calculation can't be relied on for which of its orbitals are filled.", "The remaining notes are on the crystal's structure and ground state.", "The ground state's moments on plutonium are the spins alone, without the orbital moments that spin–orbit coupling brings. The real moments on plutonium, and their order, may be quite different, or they may vanish.", "An order of the f orbitals strains the crystal by up to 0.7% and shifts atoms by up to 0.06 Å, which is averaged out in the structure that is given.", "The electrons with a U may settle in several states, and this is the lowest that a search found in this cell."]}, "run_times": {"this_property": ["r²SCAN+U single point with electric field gradients (24 atoms, 120 k-points, spin-polarised): 52 s on 16 vCPUs (Intel Xeon)."]}}